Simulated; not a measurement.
{"formula": "V2Mo2Al", "space_group": "C2/m", "property": "plasma frequency and Fermi velocity", "method": {"name": "r²SCAN", "program": "The DFT code and BoltzTraP2 26.3.1", "known_error": "In our tests on 28 metals, its plasma frequencies missed the measured ones by 13% in the median and were mostly too high, most of all in the magnets Fe and FeSn, at 1.7 and 2.6 times the measured."}, "notes": ["BoltzTraP2 interpolated the bands from 2945 irreducible k-points. The sums over the Fermi surface are at 300 K, without spin–orbit coupling. The plasma frequency is Drude's, unscreened. All electrons are taken to have one mean free path λ, which isn't calculated. Correlations that make electrons heavier are left out.", "These are the figures of the magnetic order that is given, and can change much with that order."], "caution": "The crystal's structure or ground state is in some doubt; see the notes after the results.", "values": {"plasma_frequency_eV": 2.39, "rms_fermi_velocity_1e5_m_per_s": 1.82, "resistivity_times_mean_free_path_1e-16_ohm_m2": 17.2, "lowest_plasma_frequency_eV": 2.15, "highest_plasma_frequency_eV": 2.51, "resistivity_times_mean_free_path_along_best_axis_1e-16_ohm_m2": 15.7, "resistivity_times_mean_free_path_along_worst_axis_1e-16_ohm_m2": 20.3}, "structure": {"cell": {"a": 9.177, "b": 4.339, "c": 7.617, "beta": 106.61}, "sites": [["V", "4i", 0.0617, 0, 0.3492], ["V", "4i", 0.1424, 0, 0.0439], ["Mo", "4i", 0.3565, 0, 0.4521], ["Mo", "4i", 0.4386, 0, 0.144], ["Al", "4i", 0.2506, 0, 0.7528]], "relaxed_in": "r²SCAN", "starting_structure": "a calculated one from the Alexandria database"}, "ground_state": {"method": "r²SCAN", "program": "dft", "energy_above_hull_meV_per_atom": 85, "magnetic_order": "antiferromagnetic", "kind_of_order_is_decided_in_this_method": false}, "notes_on_the_results": {"notes": ["The plasma frequency is 2.51 eV along b, 2.49 at 5° from the normal to the bc plane and 2.15 at 5° from c, with a root mean square of 2.39. On their own k-mesh, these sums have 0.96 states per eV and atom at the Fermi level.", "The resistivity times λ is 15.7 × 10⁻¹⁶ Ω m² along b, 16.4 at 9° from the normal to the bc plane and 20.3 at 9° from c, with a harmonic mean of 17.2.", "The remaining notes are on the crystal's structure and ground state.", "The magnetic order is undecided, since the lowest states are too close to rank with confidence. DFT often gives a metal weak moments that the real one lacks, so this one's may not be real."]}, "run_times": {"this_property": ["r²SCAN single point with band energies, 11 runs (10 atoms, 576 k-points, spin-polarised): from 42 s (bands at 163 k-points) to 1.8 min (bands at 736 k-points) on 16 vCPUs, summing to 13 min.", "BoltzTraP2, band interpolation and Boltzmann transport, 4 runs (10 atoms): from 6 s (14 bands, 163 irreducible k-points) to 49 s (16 bands, 2,945 irreducible k-points) on 4 vCPUs (Intel Xeon), summing to 72 s.", "Together these used 3.5 vCPU-hours."]}}